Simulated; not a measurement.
{"formula": "NiRuPt2", "space_group": "Pmmm", "property": "magnetocrystalline anisotropy and orbital moments", "method": {"name": "r²SCAN with spin–orbit coupling, in the projected form, by second variation, summed by tetrahedra", "program": "dft", "known_error": "On 20 ferromagnetic metals in our tests, given their measured structures and orders, it had the measured easy direction for 16 and the anisotropy constant within a factor of two for 10, but another order can reverse its sign. r²SCAN has no unique form for spins that can tilt. On 60 random magnets with small cells, in the DFT code but with smearing, older PAW data and coarser k-meshes, the spin–orbit part in its multicollinear form, which we trust less, differed from the projected form's by a median of 21%, and had the other sign for 6. In the projected form, second variation came within 10% of self-consistent runs for 56 of the 58 of those that had both."}, "notes": ["With so heavy an element, second variation can be a third off a self-consistent result.", "The anisotropy is for 0 K, and includes the dipolar energy. We haven't tested the orbital moments against measurements.", "The remaining notes are on the crystal's structure and ground state.", "The magnetic orders were compared without spin–orbit coupling, which is strong on Ru, and can change which is lowest.", "r²SCAN can give a metal moments that are too large, or that the real one lacks, and can choose the wrong order."], "structure": {"cell": {"a": 2.71, "b": 3.818, "c": 5.357}, "sites": [["Ni", "1a", 0, 0, 0], ["Ru", "1c", 0, 0, 0.5], ["Pt", "2t", 0.5, 0.5, 0.2476]], "relaxed_in": "r²SCAN", "starting_structure": "a calculated one from the Alexandria database"}, "values": {"anisotropy_constant_MJ_per_m3": 2.67, "anisotropy_energy_meV_per_magnetic_atom": 0.46, "easy_axis": "c", "hard_axis": "a", "direction_is_clear_of_the_k_point_error": true, "orbital_moments_μB": {"spins along c": {"Ni": 0.045, "Ru": 0.073, "Pt": 0.036}, "spins along b": {"Ni": 0.041, "Ru": 0.082, "Pt": 0.033}}}, "ground_state": {"method": "r²SCAN", "program": "dft", "energy_above_hull_meV_per_atom": 83, "magnetic_order": "antiferromagnetic"}, "notes_on_the_results": {"notes": ["In the calculated order, spins are parallel out to 2.68 Å, and opposed in half of the Ni–Ni pairs at 2.71 Å and in half of the Ru–Ru pairs at 2.71 Å. The real crystal's pattern can be another.", "Spin–orbit coupling is added to the collinear state by second variation. In r²SCAN the spin moments within atomic spheres are Ni ±0.88; Ru ±1.07; Pt ±0.27 and 0.00 μB. The magnetic atoms are taken to be those of Ni and Ru.", "The easiest direction is c. Spins along b cost 0.46 meV per magnetic atom more, and along a, the hardest, 1.50. The barrier between the first two is K = 2.67 MJ/m³, to within about 0.39 from the k-points and how they are summed.", "In meV per magnetic atom, the energy along b less that along c is made of +0.322 from spin–orbit coupling in second variation with smearing, +0.135 from removing the smearing and +0.004 from the dipolar fields between the atoms (without a sample's shape). Half the change in each element's spin–orbit energy is Ni −0.086, Ru +0.502, Pt +0.082. That splits what two elements cause together equally between them, and would add up to the first part if second order were exact. Here the shares add up to +0.498, which is far from it, so they are at best a rough guide to which element causes the anisotropy.", "Orbital moments are means over a site's atoms, projected on orthogonalised (Löwdin) atomic orbitals, in second variation, and positive where parallel to the atom's spin.", "The dipolar part is summed over the spin density of the run without spin–orbit coupling. It leaves out each atom's field on itself, taking an atom to be all the points that lie nearest to it.", "In its projected form, r²SCAN sees the spin density only along the direction that is being tested, so a tilt of the spins away from that direction has no exchange field.", "The finest k-mesh has 5,832 points. The directions' energies are summed on it by tetrahedra, which have no smearing but converge more slowly with the k-mesh. The density, the spin and orbital moments and the elements' shares have a Gaussian smearing of 0.1 eV. The PAW data and the cutoff, of 627 eV, are the defaults of the DFT code."]}, "run_times": {"this_property": ["r²SCAN single point (16 atoms, 216 k-points, spin-polarised): 79 s on 8 vCPUs (Intel Xeon).", "NumPy and SciPy, dipolar sum over the spin density: 10 s on 8 vCPUs (Intel Xeon).", "r²SCAN single point with force-theorem magnetic anisotropy, continued from the converged state, 2 runs (16 atoms, 216 k-points, spin-polarised): 10 min (1,728-point k-mesh for the non-self-consistent bands) and 24 min (5,832-point k-mesh for the non-self-consistent bands) on 8 vCPUs (Intel Xeon).", "Together these used 4.7 vCPU-hours."]}}